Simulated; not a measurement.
{"formula": "LiAgF4", "space_group": "C2/m", "property": "refractive index and optical absorption", "method": {"name": "r²SCAN by independent particles, moved to HSE06's gap, without excitons, local fields, phonons or spin–orbit coupling", "program": "dft", "known_error": "In our tests on 54 crystals with direct gaps over 1.2 eV, it missed the refractive index measured below the gap by 3% on average, while Abbe numbers were about a quarter too high, and absorption near the edge was often only half the measured."}, "notes": ["If this gap lies between the filled and the empty d levels of Ag, excitations within that shell can absorb light far below it.", "The onsets share the error of HSE06's gap. In our one test on a compound with trivalent Cu, Ag or Au, the mixed-valent AgO, HSE06's gap was a few tenths of an eV narrower than the measured one, though it often overstates other metals' gaps between d levels.", "Coordinates of k are in the reciprocal axes of the conventional cell.", "The remaining notes are on the crystal's structure and ground state.", "In our tests on oxides and fluorides of Cu or Ag that is beyond divalent, the gap in r²SCAN was typically 45 to 65% narrower than HSE06's, which may itself be too wide."], "caution": "The crystal's structure or ground state is in some doubt; see the notes after the results.", "structure": {"cell": {"a": 6.662, "b": 6.342, "c": 3.511, "beta": 98.22}, "sites": [["Li", "2a", 0, 0, 0], ["Ag", "2d", 0, 0.5, 0.5], ["F", "4h", 0, 0.196, 0.5], ["F", "4i", 0.2916, 0, 0.058]], "relaxed_in": "r²SCAN", "starting_structure": "a calculated one from the Materials Project"}, "values": {"refractive_index_at_long_wavelengths": 1.76, "electronic_permittivity": 3.1, "refractive_index_at_589_nm": 1.83, "refractive_index_at_589_nm_by_polarisation": {"at 34° from a": 1.47, "at 42° from c": 1.95, "along b": 2.02}, "birefringence_at_long_wavelengths": 0.48, "birefringence_at_589_nm": 0.555, "abbe_number": 14, "onset_of_direct_absorption_at_1_per_μm_eV": 3.23, "onset_above_band_gap_eV": 0.32, "onset_of_direct_absorption_at_10_per_μm_eV": 3.92, "direct_absorption_at_589_nm_per_μm": 0, "efficiency_of_an_ideal_solar_cell_0.5_μm_thick_by_direct_absorption_percent": 2.3}, "ground_state": {"method": "r²SCAN", "program": "dft", "energy_above_hull_meV_per_atom": 10, "magnetic_order": "none"}, "notes_on_the_results": {"notes": ["Every transition is moved up by 1.60 eV, which makes the least direct gap 3.21 eV, as in HSE06. The band gap in HSE06 is 2.91 eV, and without phonons nothing is absorbed between the two.", "The transition across r²SCAN's least direct gap, at a point near k = (0.67, 0, 0.11), is weak: its Kane energy 2|p|²/m is 0.04 eV, as a mean over polarisations. The first transition at that point whose mean Kane energy is 1 eV or more lies 1.77 eV higher.", "Some polarisation reaches 1 per μm at 3.21 eV, and at 3.48 eV all of them do, a spread of 0.27 eV. The first polarisation lies at 20° from c and the last perpendicular to the bc plane, 70° apart.", "Up to 10 eV, the mean ε₂, smoothed by 0.1 eV, has peaks of 0.94 at 3.9 eV, 5.5 at 5.0 eV and 5.1 at 6.1 eV.", "Sunlight (AM1.5G) offers 2.4 mA/cm² above the band gap of 2.91 eV, of which a film 500 nm thick on a mirror, with no reflection at its front, absorbs 1.0 by direct transitions. With only the radiative loss of a perfect absorber with that gap, a film's efficiency would be 2.3%.", "In hindsight, the test on AgO probably shows no error of HSE06's.", "The remaining notes are on the crystal's structure and ground state.", "The crystal lies 10 meV per atom above another structure of this formula, one built by analogy with a form of LiAuF₄, in space group C2/c."]}, "run_times": {"this_property": ["HSE06 single point with band energies (6 atoms, 196 k-points, bands at 7 k-points): 10 s on 16 vCPUs (Intel Xeon).", "r²SCAN single point with independent-particle optics (6 atoms, 252 k-points, 63-point k-mesh for the optics, 43 bands, k·p interpolation between the k-points): 27 s on 4 vCPUs (Intel Xeon).", "r²SCAN single point with independent-particle optics (6 atoms, 252 k-points, 1 k-point for the optics, 10 empty bands): 7 s on 4 vCPUs (Intel Xeon).", "Together these used 4.9 vCPU-minutes."]}}